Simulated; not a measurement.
{"formula": "La6CoRu2", "space_group": "P2_1/c", "property": "Mössbauer parameters", "of": {"nucleus": "99Ru"}, "method": {"name": "r²SCAN", "program": "dft", "known_error": "In our tests its isomer shifts missed 11 measured ones by 0.06 mm/s on average, of a range of 1.9."}, "notes": ["The parameters are for atoms at rest. Velocities are for the γ ray of 89.4 keV. The coupling is eQVzz, for the excited level's tabulated quadrupole moment Q of +231 mb (Stone, IAEA, INDC(NDS)-0833, 2021).", "The isomer shift is against Ru metal, from the density at the nucleus by a straight line that is fitted to the measured shifts of 11 sites. Four of those are complex ions, which we calculated in salts of our own choice. We haven't compared this nucleus's calculated couplings with measured ones.", "The remaining notes are on the crystal's structure and ground state.", "r²SCAN puts the magnetic metals Cr, Fe and Co too low in energy beside many of their compounds, so one that has been made can seem unstable, most of all where that element is among its competing phases."], "caution": "The crystal's structure or ground state is in some doubt; see the notes after the results.", "structure": {"cell": {"a": 6.843, "b": 7.462, "c": 12.371, "beta": 123.16}, "sites": [["La", "4e", 0.0761, 0.0711, 0.2525], ["La", "4e", 0.2434, 0.679, 0.0743], ["La", "4e", 0.3892, 0.1632, 0.0749], ["Co", "2a", 0, 0, 0], ["Ru", "4e", 0.2371, 0.0853, 0.7258]], "relaxed_in": "r²SCAN", "starting_structure": "a calculated one from the Alexandria database"}, "values": {"sites": {"Ru": {"isomer_shift_mm_per_s": 0.09, "quadrupole_coupling_mm_per_s": -0.7, "Vzz_1e21_V_per_m2": -9.08, "asymmetry": 0.07, "Vzz_axis": "at 85° to its shortest bond (to La)"}}}, "ground_state": {"method": "r²SCAN", "program": "dft", "energy_above_hull_meV_per_atom": 78, "magnetic_order": "none"}, "notes_on_the_results": {"notes": ["By Löwdin's projections, Ru's d orbitals hold 7.54 electrons, and dxy + dx²−y² − (dxz + dyz)/2 − dz² is −0.04, with z along the axis of Vzz. These counts move charge from anions to cations, so they compare only between sites with like neighbours, and to about 0.03 electron. A positive imbalance makes Vzz more positive, but uneven p orbitals, which aren't counted, often outweigh it.", "The remaining notes are on the crystal's structure and ground state.", "The crystal's relaxation moved far from the starting structure."]}, "run_times": {"this_property": ["r²SCAN single point with electric field gradients, 2 runs (18 atoms): 45 s (180 k-points) and 81 s (360 k-points) on 16 vCPUs (Intel Xeon).", "r²SCAN single point (18 atoms, 180 k-points): 82 s on 16 vCPUs (Intel Xeon).", "Together these used 55 vCPU-minutes."]}}